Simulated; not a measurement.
{"series": "H that takes the H off one passivated site (at H102, a dangling bond on Si, backed by one Ge, one O and one Si) in a stack of HfO₂/SiO₂ on Si₀.₅Ge₀.₅(001), by that H", "what_changes": "that H", "about": "These values are gathered from the members' own records, and the series may have further members that aren't given here. A pair of members is compared in the methods that have both. The methods disagree on it if two put it in opposite orders, each by more than any stated margin, and it's otherwise too close to tell if one is within that margin. Signs are counted likewise. A percentage is null where the mean size is within the margin. Agreement between methods doesn't show that they're right.", "quantities": [{"quantity": "the barrier from the start, in eV", "methods_and_checks": ["Plane-wave PAW DFT, with waves that fade out about a cutoff of 510 eV and end at 561, the one k-point (¼, ¼, ¼) and 0.01 eV of Gaussian smearing. A learned potential proposed each route, and r²SCAN and HSE06 each relaxed its ends and its elastic band, unless a member's note says otherwise. The other hybrids are single points on HSE06's path, and the other functionals on r²SCAN's. Each member has its own lowest route, so the partner atoms can differ, as well as what the series changes. A route has a start and an end. Each is this route's own local minimum, with the reactants or the products side by side, and their lowest form can lie well under it. A site alone was relaxed once from the clean stack's structure, with no search for lower forms. Against 10 measured activation energies of H₂'s reaction with dangling bonds and of the H's loss, with zero-point terms, HSE06 was 0.35 eV off on average (16% of their size). That missed our marks, but beat predicting no change between like cases. The others' mean misses were: HISS 0.36 eV (17%), r²SCAN 0.39 eV (18%). At the Si and Ge of a channel, its barriers counted from H₂ in the gas were on average 0.33 eV too low (21%), and its energies to free an H atom 0.48 eV too high (18%). Some of the measured barriers count from H₂ dissolved in the oxide, which could move that first error by 0.1 eV (6%) either way. Those are all in Si, SiGe, SiC or SiO₂, and no other material's, passivant's or step's energy was checked. For HfO₂/SiO₂ on Si₀.₅Ge₀.₅(001), the HSE06 barrier for holes from amorphous HfO₂ into amorphous SiO₂, as a mean over its interfaces, is 0.54 eV (53%) under the median of 2 laboratories' measurements. For HfO₂/SiO₂ on Si₀.₅Ge₀.₅(001), the HSE06 barrier for electrons from Si₀.₅Ge₀.₅ into amorphous SiO₂, as a mean over its interfaces, is 0.75 eV (24%) under one laboratory's measurement. "], "members": [{"member": "H in a bond of the channel, with the charge +1", "note": "The step is Si–H + H in a bond of the channel → bare Si + H₂, in a cell of charge +1.", "HSE06": 0.82, "HISS": 0.96, "r²SCAN": 0.79}, {"member": "a proton on an anion", "note": "The step is Si–H + H on an anion → bare Si + H₂, in a cell of charge +1.", "HSE06": 0.26, "HISS": 0.33, "r²SCAN": 0.18}], "agreement": {"margin": 0.05, "all methods": {"on_each_member's_sign": {"agree": 2, "disagree": 0}, "on_each_pair's_order": {"agree": 1, "disagree": 0}}, "HISS against HSE06": {"on_each_member's_sign": {"agree": 2, "disagree": 0}, "on_each_pair's_order": {"agree": 1, "disagree": 0}, "mean_difference": 0.105, "mean_absolute_difference_as_percent_of_the_mean_size": 19.4, "mean_absolute_difference_in_changes_between_members_as_percent_of_their_mean_size": 12.5}, "r²SCAN against HSE06": {"on_each_member's_sign": {"agree": 2, "disagree": 0}, "on_each_pair's_order": {"agree": 1, "disagree": 0}, "mean_difference": -0.055, "mean_absolute_difference_as_percent_of_the_mean_size": 10.2, "mean_absolute_difference_in_changes_between_members_as_percent_of_their_mean_size": 8.9}}}, {"quantity": "the reverse barrier, in eV", "methods_and_checks": ["Plane-wave PAW DFT, with waves that fade out about a cutoff of 510 eV and end at 561, the one k-point (¼, ¼, ¼) and 0.01 eV of Gaussian smearing. A learned potential proposed each route, and r²SCAN and HSE06 each relaxed its ends and its elastic band, unless a member's note says otherwise. The other hybrids are single points on HSE06's path, and the other functionals on r²SCAN's. Each member has its own lowest route, so the partner atoms can differ, as well as what the series changes. A route has a start and an end. Each is this route's own local minimum, with the reactants or the products side by side, and their lowest form can lie well under it. A site alone was relaxed once from the clean stack's structure, with no search for lower forms. Against 10 measured activation energies of H₂'s reaction with dangling bonds and of the H's loss, with zero-point terms, HSE06 was 0.35 eV off on average (16% of their size). That missed our marks, but beat predicting no change between like cases. The others' mean misses were: HISS 0.36 eV (17%), r²SCAN 0.39 eV (18%). At the Si and Ge of a channel, its barriers counted from H₂ in the gas were on average 0.33 eV too low (21%), and its energies to free an H atom 0.48 eV too high (18%). Some of the measured barriers count from H₂ dissolved in the oxide, which could move that first error by 0.1 eV (6%) either way. Those are all in Si, SiGe, SiC or SiO₂, and no other material's, passivant's or step's energy was checked. For HfO₂/SiO₂ on Si₀.₅Ge₀.₅(001), the HSE06 barrier for holes from amorphous HfO₂ into amorphous SiO₂, as a mean over its interfaces, is 0.54 eV (53%) under the median of 2 laboratories' measurements. For HfO₂/SiO₂ on Si₀.₅Ge₀.₅(001), the HSE06 barrier for electrons from Si₀.₅Ge₀.₅ into amorphous SiO₂, as a mean over its interfaces, is 0.75 eV (24%) under one laboratory's measurement. "], "members": [{"member": "H in a bond of the channel, with the charge +1", "note": "The step is Si–H + H in a bond of the channel → bare Si + H₂, in a cell of charge +1.", "HSE06": 0.73, "HISS": 0.78, "r²SCAN": 0.72}, {"member": "a proton on an anion", "note": "The step is Si–H + H on an anion → bare Si + H₂, in a cell of charge +1.", "HSE06": 0.22, "HISS": 0.22, "r²SCAN": 0.28}], "agreement": {"margin": 0.05, "all methods": {"on_each_member's_sign": {"agree": 2, "disagree": 0}, "on_each_pair's_order": {"agree": 1, "disagree": 0}}, "HISS against HSE06": {"on_each_member's_sign": {"agree": 2, "disagree": 0}, "on_each_pair's_order": {"agree": 1, "disagree": 0}, "mean_difference": 0.025, "mean_absolute_difference_as_percent_of_the_mean_size": 5.3, "mean_absolute_difference_in_changes_between_members_as_percent_of_their_mean_size": 9.8}, "r²SCAN against HSE06": {"on_each_member's_sign": {"agree": 2, "disagree": 0}, "on_each_pair's_order": {"agree": 1, "disagree": 0}, "mean_difference": 0.025, "mean_absolute_difference_as_percent_of_the_mean_size": 7.4, "mean_absolute_difference_in_changes_between_members_as_percent_of_their_mean_size": 13.7}}}, {"quantity": "the reaction energy, in eV", "methods_and_checks": ["Plane-wave PAW DFT, with waves that fade out about a cutoff of 510 eV and end at 561, the one k-point (¼, ¼, ¼) and 0.01 eV of Gaussian smearing. A learned potential proposed each route, and r²SCAN and HSE06 each relaxed its ends and its elastic band, unless a member's note says otherwise. The other hybrids are single points on HSE06's path, and the other functionals on r²SCAN's. Each member has its own lowest route, so the partner atoms can differ, as well as what the series changes. A route has a start and an end. Each is this route's own local minimum, with the reactants or the products side by side, and their lowest form can lie well under it. A site alone was relaxed once from the clean stack's structure, with no search for lower forms. Against 10 measured activation energies of H₂'s reaction with dangling bonds and of the H's loss, with zero-point terms, HSE06 was 0.35 eV off on average (16% of their size). That missed our marks, but beat predicting no change between like cases. The others' mean misses were: HISS 0.36 eV (17%), r²SCAN 0.39 eV (18%). At the Si and Ge of a channel, its barriers counted from H₂ in the gas were on average 0.33 eV too low (21%), and its energies to free an H atom 0.48 eV too high (18%). Some of the measured barriers count from H₂ dissolved in the oxide, which could move that first error by 0.1 eV (6%) either way. Those are all in Si, SiGe, SiC or SiO₂, and no other material's, passivant's or step's energy was checked. For HfO₂/SiO₂ on Si₀.₅Ge₀.₅(001), the HSE06 barrier for holes from amorphous HfO₂ into amorphous SiO₂, as a mean over its interfaces, is 0.54 eV (53%) under the median of 2 laboratories' measurements. For HfO₂/SiO₂ on Si₀.₅Ge₀.₅(001), the HSE06 barrier for electrons from Si₀.₅Ge₀.₅ into amorphous SiO₂, as a mean over its interfaces, is 0.75 eV (24%) under one laboratory's measurement. "], "members": [{"member": "H in a bond of the channel, with the charge +1", "note": "The step is Si–H + H in a bond of the channel → bare Si + H₂, in a cell of charge +1.", "HSE06": 0.09, "HISS": 0.18, "r²SCAN": 0.06}, {"member": "a proton on an anion", "note": "The step is Si–H + H on an anion → bare Si + H₂, in a cell of charge +1.", "HSE06": 0.04, "HISS": 0.11, "r²SCAN": -0.1}], "agreement": {"margin": 0.05, "all methods": {"on_each_member's_sign": {"agree": 1, "disagree": 1}, "on_each_pair's_order": {"agree": 0, "disagree": 0, "too_close_to_tell": 1}}, "HISS against HSE06": {"on_each_member's_sign": {"agree": 1, "disagree": 0, "too_close_to_tell": 1}, "on_each_pair's_order": {"agree": 0, "disagree": 0, "too_close_to_tell": 1}, "mean_difference": 0.08, "mean_absolute_difference_as_percent_of_the_mean_size": 123.1, "mean_absolute_difference_in_changes_between_members_as_percent_of_their_mean_size": null}, "r²SCAN against HSE06": {"on_each_member's_sign": {"agree": 1, "disagree": 0, "too_close_to_tell": 1}, "on_each_pair's_order": {"agree": 0, "disagree": 0, "too_close_to_tell": 1}, "mean_difference": -0.085, "mean_absolute_difference_as_percent_of_the_mean_size": 130.8, "mean_absolute_difference_in_changes_between_members_as_percent_of_their_mean_size": null}}}]}